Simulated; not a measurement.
{"formula": "Ca5Rh2Au2", "space_group": "Cmce", "property": "optical response and colour of a metal", "method": {"name": "r²SCAN", "program": "dft", "known_error": "In our tests on 21 metals, its reflectance near 633 nm missed the measured one by 4 percentage points in the median, but by 19 to 28 in copper, TiN and AuAl₂, and in an earlier test by 38 in VN."}, "notes": ["The spectrum is that of independent particles, without local fields or spin–orbit coupling. The free electrons' damping isn't calculated, but taken as 0.1 eV. The transitions between bands are smeared by 0.1 eV, and their lifetimes, which would smooth peaks and dips, are left out.", "A reflectance is a flat surface's at normal incidence, and the colour is that of its mirror reflection in daylight. They and ε are means over polarisations. The film is free-standing and has that mean ε, and the sunlight is AM1.5G. The sphere is far smaller than the wavelength, and a value for a range is a mean over photon energy.", "r²SCAN puts the filled d bands of Au too high, so any transitions from them begin too low, in a true metal by some tenths of an eV.", "The lowest plasmon is taken as the first energy at which ε₁ rises through zero with an ε₂ under 2, or under 5 if that zero is sharp. The strongest peak of energy loss can lie far higher. Over 8 eV ε₁ often grazes zero, so the plasmon can be many eV wide, and another zero could have counted. Its energy hasn't been tested against measurement."], "values": {"unscreened_plasma_energy_of_free_electrons_eV": 2.18, "least_unscreened_plasma_energy_over_polarisations_eV": 2.01, "polarisation_of_plasmon_and_onset": "along a", "lowest_plasmon_eV": 9.48, "interband_onset_eV": null, "reflectance_percent": {"450 nm": 47, "550 nm": 47, "633 nm": 52, "650 nm": 52}, "permittivity_at_633_nm": {"ε1": -2.6, "ε2": 14}, "interband_ε2": {"0.5 eV": 56, "0.75 eV": 44, "1 eV": 35, "1.25 eV": 23, "1.5 eV": 16, "2 eV": 13, "3 eV": 8.8, "5 eV": 4.0}, "plasmonic_quality_−ε1/ε2_at_633_nm": 0.18, "colour_CIELAB": {"L*": 75, "a*": 3, "b*": 1, "C*": 3}, "sunlight_absorbed_by_an_opaque_piece_percent": 45, "daylight_through_a_10_nm_film_percent": 36, "width_of_hyperbolic_range_eV": 0.0, "absorption_of_a_small_sphere_in_water_um2_per_um3": {"400 to 700 nm": 24, "700 to 1350 nm": 7.5}, "mean_interband_ε2_from_800_to_2500_nm": 33}, "structure": {"cell": {"a": 15.305, "b": 7.634, "c": 7.611}, "sites": [["Ca", "4a", 0, 0, 0], ["Ca", "16g", 0.1309, 0.1721, 0.3314], ["Rh", "8f", 0, 0.1211, 0.6197], ["Au", "8d", 0.2066, 0, 0]], "relaxed_in": "r²SCAN", "starting_structure": "a calculated one from the Alexandria database"}, "ground_state": {"method": "r²SCAN", "program": "dft", "energy_above_hull_meV_per_atom": 52, "magnetic_order": "none"}, "notes_on_the_results": {"notes": ["The free electrons' plasma energy is 2.18 eV (2.5 along a, 2.1 along b and 2.0 along c). The plasmon is given for light polarised along a, where the crystal conducts best. That polarisation's ε₁ first rises through zero at 3.25 eV, but with an ε₂ of 7.0 that is too damped to count as a plasmon. The lowest zero that is sharp, or has little loss, is the plasmon at 9.48 eV.", "For light polarised along a, the ε₂ of the transitions between bands is already over 1 at 0.3 eV, the lowest energy that is looked at, so no onset is given. A clear window, in which it stays under 1 just above the plasmon, is looked for only where the plasmon lies under 5 eV.", "The absorption of a small sphere of it in water has no strong, clear peak between 0.5 and 5 eV, but rises to 95 μm² per μm³ by 5 eV. The sphere's plasmon needs ε₁ near −3.5 and a small ε₂.", "From 6.24 eV to 6.72 eV, ε₁ is negative for one polarisation and positive for another, and that is the widest of several such stretches. But to count as hyperbolic it has to be larger in size than ε₂ in both, and no such range is 0.05 eV wide. Within that stretch it comes nearest at 6.60 eV, where ε is 0.38 + 3.4i along a, −0.59 + 3.0i along b and −0.16 + 3.6i along c."]}, "run_times": {"this_property": ["r²SCAN single point with independent-particle optics (18 atoms, 128 k-points, 64-point k-mesh for the optics, 317 bands, k·p interpolation between the k-points): 1.8 min on 16 vCPUs (Intel Xeon)."]}}